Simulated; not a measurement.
{"formula": "NiPt", "space_group": "I4_1/amd", "property": "surface energy and work function", "of": {"face": "(1 0 1)", "termination": "Ni, with Pt at 0.83 Å beneath it as cut"}, "method": {"name": "r²SCAN on a slab", "program": "dft", "known_error": "In our r²SCAN tests on four faces of Fe and Ni, work functions were 0.25 to 1.0 eV too low, and Fe's mean surface energy matched measurement; other magnets' are untested."}, "notes": ["The slab was started in the crystal's magnetic order, and no other was tried at the face.", "The surface stress is rough: in our test on one face of a metal, it went from 0.8 to 1.9 N/m with the mesh and the thickness.", "The moments are sizes, for each element's outermost atoms, however deep those lie. Each is within a sphere whose radius is about 0.4 of its atom's shortest bond, so a change in that bond at the face changes the value by that alone.", "The cut breaks 38.1 Ni–Pt (2.62 to 2.66 Å), 19.0 Ni–Ni (2.66 Å) and 6.3 Pt–Pt (2.66 Å) bonds per nm², for the two new faces together.", "The slab is bare and stoichiometric. A learned potential (PET-OMat) chose its cut and starting positions, from which r²SCAN relaxed it. A reconstruction may have been missed, and no other thickness was tried.", "The values leave out spin–orbit coupling.", "The remaining notes are on the crystal's structure and ground state.", "r²SCAN can give a metal moments that are too large, or that the real one lacks, and can choose the wrong order."], "caution": "The crystal's structure or ground state is in some doubt; see the notes after the results.", "values": {"surface_energy_J_per_m2": 2.04, "work_function_eV": 4.71, "tensile_surface_stress_averaged_over_directions_N_per_m": 1.4, "outer_atoms_move_out_from_slab_middle_A": {"Ni": -0.19}, "moment_within_spheres_of_topmost_atoms_μB": {"Ni": 1.14, "Pt": 0.38}, "their_moment_within_spheres_in_the_crystal_μB": {"Ni": 0.9, "Pt": 0.45}}, "structure": {"origin_choice": 2, "cell": {"a": 3.712, "c": 7.631}, "sites": [["Ni", "4a", 0, 0.75, 0.125], ["Pt", "4b", 0, 0.25, 0.375]], "relaxed_in": "r²SCAN", "starting_structure": "a calculated one from the Alexandria database", "slab": {"atoms": 16, "thickness_A": 13.4, "surface_cell": {"a": 3.71, "b": 4.63, "gamma": 113.6}}}, "ground_state": {"method": "r²SCAN", "program": "dft", "energy_above_hull_meV_per_atom": 39, "magnetic_order": "ferromagnetic"}, "notes_on_the_results": {"notes": ["The remaining notes are on the crystal's structure and ground state.", "The crystal lies 39 meV per atom above another structure of this formula, one from the Materials Project in space group P4/mmm."]}, "run_times": {"this_property": ["The learned potential PET-OMat, first guess at the structure, which DFT may not use (4 atoms): 8 s on 4 vCPUs (AMD EPYC).", "The learned potential PET-OMat, screening and relaxations of candidate slabs, 3 runs (at most 96 atoms): from 15 s (1 face) to 84 s (13 faces) on 16 vCPUs, summing to 2.0 min.", "r²SCAN relaxation in a fixed cell, 3 runs (spin-polarised, cell with vacuum): from 26 s (12 atoms, 100 k-points, 5 steps) to 47 s (16 atoms, 100 k-points, 5 steps) on 16 vCPUs, summing to 1.9 min.", "r²SCAN single point, 3 runs (spin-polarised, cell with vacuum): from 24 s (12 atoms, 225 k-points) to 63 s (20 atoms, 132 k-points) on 16 vCPUs (AMD EPYC), summing to 2.1 min.", "r²SCAN single point, 3 runs (4 atoms, spin-polarised): from 82 s (3,825 k-points) to 2.3 min (3,960 k-points) on 4 vCPUs (AMD EPYC), summing to 5.2 min.", "Together these used 2.0 vCPU-hours.", "These runs were for 3 cuts of its faces together."]}}